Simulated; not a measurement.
{"formula": "CaLa2Ni2", "space_group": "P4/mbm", "property": "optical response and colour of a metal", "method": {"name": "r²SCAN", "program": "dft", "known_error": "In our tests on 21 metals, its reflectance near 633 nm missed the measured one by 4 percentage points in the median, but by 19 to 28 in copper, TiN and AuAl₂, and in an earlier test by 38 in VN."}, "notes": ["The spectrum is that of independent particles, without local fields or spin–orbit coupling. The free electrons' damping isn't calculated, but taken as 0.1 eV. The transitions between bands are smeared by 0.1 eV, and their lifetimes, which would smooth peaks and dips, are left out.", "A reflectance is a flat surface's at normal incidence, and the colour is that of its mirror reflection in daylight. They and ε are means over polarisations. The film is free-standing and has that mean ε, and the sunlight is AM1.5G. The sphere is far smaller than the wavelength, and a value for a range is a mean over photon energy. The dip is the lowest clear local minimum from 390 to 750 nm, and its place is only rough.", "r²SCAN misplaces the f levels of La, so the transitions from or to them are unreliable.", "The lowest plasmon is taken as the first energy at which ε₁ rises through zero with an ε₂ under 2, or under 5 if that zero is sharp. The strongest peak of energy loss can lie far higher. Over 8 eV ε₁ often grazes zero, so the plasmon can be many eV wide, and another zero could have counted. Its energy hasn't been tested against measurement."], "caution": "The crystal's structure or ground state is in some doubt; see the notes after the results.", "structure": {"cell": {"a": 7.882, "c": 4.024}, "sites": [["Ca", "2a", 0, 0, 0], ["La", "4h", 0.1601, 0.6601, 0.5], ["Ni", "4g", 0.3838, 0.8838, 0]], "relaxed_in": "r²SCAN", "starting_structure": "a calculated one from the Alexandria database"}, "values": {"unscreened_plasma_energy_of_free_electrons_eV": 3.07, "least_unscreened_plasma_energy_over_polarisations_eV": 3.01, "polarisation_of_plasmon_and_onset": "none, as they are those of the mean ε", "lowest_plasmon_eV": 10.37, "interband_onset_eV": null, "reflectance_percent": {"450 nm": 52, "550 nm": 61, "633 nm": 58, "650 nm": 58}, "permittivity_at_633_nm": {"ε1": -4.0, "ε2": 22}, "dip_in_reflectance": {"wavelength_nm": 440, "reflectance_percent": 51}, "interband_ε2": {"0.5 eV": 65, "0.75 eV": 52, "1 eV": 36, "1.25 eV": 29, "1.5 eV": 23, "2 eV": 21, "3 eV": 12, "5 eV": 3.7}, "plasmonic_quality_−ε1/ε2_at_633_nm": 0.19, "colour_CIELAB": {"L*": 82, "a*": -3, "b*": 6, "C*": 7}, "sunlight_absorbed_by_an_opaque_piece_percent": 39, "daylight_through_a_10_nm_film_percent": 24, "width_of_hyperbolic_range_eV": 0.0, "absorption_of_a_small_sphere_in_water_um2_per_um3": {"400 to 700 nm": 18, "700 to 1350 nm": 5.5}, "mean_interband_ε2_from_800_to_2500_nm": 39}, "ground_state": {"method": "r²SCAN", "program": "dft", "energy_above_hull_meV_per_atom": 75, "magnetic_order": "none"}, "notes_on_the_results": {"notes": ["The free electrons' plasma energy is 3.07 eV (3.0 across c and 3.2 along c). With the transitions between bands, the lowest plasmon lies at 10.37 eV, where the mean ε₁ rises through zero and ε₂, with the free electrons' part, is 0.93.", "The mean ε₂ of the transitions between bands is already over 1 at 0.3 eV, the lowest energy that is looked at, so no onset is given. A clear window, in which it stays under 1 just above the plasmon, is looked for only where the plasmon lies under 5 eV.", "At 633 nm, depending on the polarisation, it reflects 56% across c and 63% along c, a contrast of 6 points by the unrounded values.", "The absorption of a small sphere of it in water has no strong, clear peak between 0.5 and 5 eV, but rises to 135 μm² per μm³ by 5 eV. The sphere's plasmon needs ε₁ near −3.5 and a small ε₂.", "From 1.07 eV to 1.34 eV, ε₁ is negative for one polarisation and positive for another. But to count as hyperbolic it has to be larger in size than ε₂ in both, and no such range is 0.05 eV wide. Within that stretch it comes nearest at 1.20 eV, where ε is −9.8 + 29i across c and 5.4 + 32i along c.", "The remaining notes are on the crystal's structure and ground state.", "Another structure of this formula, one from Alexandria in space group Cmmm, lies 71 meV per atom below the crystal."]}, "run_times": {"this_property": ["r²SCAN single point with independent-particle optics (10 atoms, 224 k-points, 112-point k-mesh for the optics, 218 bands, k·p interpolation between the k-points): 5.5 min on 4 vCPUs (Intel Xeon)."]}}